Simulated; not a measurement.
{"formula": "BiNiO3", "space_group": "R3", "property": "orbital make-up of the electronic states", "method": {"name": "r²SCAN+U (U = 2.4 eV on Ni), with Löwdin's projections of the states", "program": "our DFT code", "known_error": "In our tests on eleven compounds of Cr to Ni, VASP's U, which acts on other orbitals than our DFT code's, gave the d states 1 to 9 points more of the valence edge, in one made the lowest empty state another band's, and moved the d states' centre up by up to 0.4 eV and the anion's p down by up to 0.6 in the five where those were compared, while another choice of orbitals often changes a share by 10 to 60% of itself."}, "notes": ["Our DFT code projects the states on free atoms' orbitals, made orthogonal by Löwdin's method, and our own script averages over energy, so counts and shares are approximate.", "A shell's centre is the mean energy of the middle 80% of its filled states, over all its element's atoms, and its marks are the means around their 10% and 90% points. Its count includes its share of the bonds, so a formally empty shell has one too.", "What a shell has below the lowest energy that is counted, as in the 2s bands of N, O and F, is left out, so its count can be short.", "Energies are from the Fermi level, and states are counted down to −12 eV, or −17 for Bi 6s. A shell may have gaps between its marks, so its centre is a mean and needn't be a level. Weight in a distant band can pull a mark far out, and the centre too.", "The U lowers the filled states of the shell that it acts on and raises the empty ones, so these figures depend on its size.", "Densities of states are of both spins, and are converged to about 5%, except beside narrow peaks and in dips. Those at the Fermi level are averaged over about 0.1 eV, so beside a steep edge they take in its tail.", "The rest of the states lies in shells that aren't named, such as most elements' outer s, or in no orbital, as between the atoms. Most metals' empty p shells aren't projected on, so their neighbours' counts and shares take in part of that weight.", "These states are calculated without spin–orbit coupling, which would split Bi 6p.", "The remaining notes are on the crystal's structure and ground state.", "The crystal's structure is within 0.1 Å of space group R3c.", "r²SCAN+U can choose the wrong magnetic order, or give one to a crystal that really has none."], "caution": "The crystal's structure or ground state is in some doubt; see the notes after the results.", "values": {"filled_shells": {"Bi 6s": {"electrons_per_atom": 1.8, "centre_eV": -8.46, "lower_mark_eV": -10.0, "upper_mark_eV": -1.1}, "Bi 6p": {"electrons_per_atom": 1.3, "centre_eV": -3.85, "lower_mark_eV": -6.0, "upper_mark_eV": -1.5}, "Ni 3d": {"electrons_per_atom": 8.1, "centre_eV": -3.69, "lower_mark_eV": -5.9, "upper_mark_eV": -1.5}, "O 2p": {"electrons_per_atom": 5.0, "centre_eV": -3.11, "lower_mark_eV": -6.1, "upper_mark_eV": -0.8}}, "states_at_the_fermi_level_per_eV_per_atom": 0.15, "mean_states_per_eV_per_atom_in_ranges_from_the_fermi_level": {"−1.5 to 0 eV": 0.59, "−0.3 to 0 eV": 0.46, "0 to 0.3 eV": 0.13, "0 to 1.5 eV": 0.13}, "shares_at_the_fermi_level_percent": {"O 2p": 73, "Ni 3d": 14, "Bi 6s": 8, "Bi 6p": 2, "the rest": 3}, "states_at_the_fermi_level_per_eV_per_atom_of_its_element": {"Bi 6s": 0.062, "Bi 6p": 0.014, "Ni 3d": 0.11, "O 2p": 0.18}}, "structure": {"cell": {"a": 5.478, "c": 13.364}, "sites": [["Bi", "3a", 0, 0, 0], ["Bi", "3a", 0, 0, 0.4988], ["Ni", "3a", 0, 0, 0.2258], ["Ni", "3a", 0, 0, 0.7226], ["O", "9b", 0.1079, 0.7627, 0.7962], ["O", "9b", 0.1117, 0.3565, 0.298]], "relaxed_in": "r²SCAN+U (U = 2.4 eV on Ni)", "starting_structure": "a calculated one from the Materials Project"}, "ground_state": {"method": "r²SCAN+U", "program": "our DFT code", "energy_above_hull_meV_per_atom": 75, "magnetic_order": "ferromagnetic", "kind_of_order_is_decided_in_this_method": false}, "notes_on_the_results": {"notes": ["Within 1.5 eV of the Fermi level the density of states, per eV and atom and averaged over about 0.1 eV, is highest (1.40) at −1.45 eV. It stays above half of that from −2.83 to −1.23 eV, which reaches beyond those 1.5 eV. Within 1.5 eV of the Fermi level it is lowest (0.018) at the upper end of that range.", "The remaining notes are on the crystal's structure and ground state.", "Started from a learned potential's guess instead, DFT relaxes the crystal into another form, with space group R3 and 12.31 Å³ per atom, which is 38 meV per atom lower.", "Another structure of this formula, one from the Materials Project in space group P2_1/m, lies 42 meV per atom below the crystal.", "The Ni ions lie on a symmetry axis and, by a rough count from the net moment, may have their d level partly filled, and no run started from a Jahn–Teller distortion that alternates from ion to ion. So r²SCAN+U could have missed a gap that needs such a distortion, or an order of the orbitals or charges.", "The electrons with a U may settle in several states, and this is the lowest that a search found in this cell.", "The crystal comes out as a metal with its U, which suits insulators: a U favours moments, and an order of charges or orbitals that would open a gap can be missed."]}, "run_times": {"this_property": ["Our DFT code, r²SCAN+U single point with density of states (10 atoms, 8×8×8 k-mesh, 15×15×15 k-mesh for the density of states, spin-polarised): 2.9 min on 16 vCPUs (Intel Xeon)."]}}